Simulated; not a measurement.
{"material": "amorphous W₆₀Si₄₀", "nominal_atomic_percent": {"Si": 40.0, "W": 60.0}, "how_its_cells_were_made": "The learned potential PET-MAD-S 1.6 cooled 6 melts of about 100 atoms (starting temperature 2700 to 3200 K) at 30 to 35 K/ps, with its pressure corrected to DFT's, to 45% of their starting temperature, and then to 300 K in a few ps. VASP, in r²SCAN at one k-point, without spin, then relaxed each glass's atoms and volume at 0 K. So fast a quench leaves more disorder than a real glass has, and the composition may really crystallise or unmix.", "cell": "Number 2 of 5. One cell's values scatter about the glass's.", "atoms_in_the_cell": {"Si": 40, "W": 60}, "structure": {"method": "A learned potential's quench, relaxed in r²SCAN by VASP.", "cubic_cell_side_angstrom": 11.414, "positions_angstrom": {"Si": [[4.44, 4.0, 10.12], [4.45, 11.14, 8.29], [0.63, 10.57, 11.04], [6.99, 4.56, 10.49], [5.34, 7.5, 6.76], [8.2, 11.4, 7.99], [4.02, 1.19, 5.94], [5.62, 2.11, 3.51], [1.62, 4.06, 7.99], [0.8, 0.04, 2.16], [3.82, 2.28, 1.43], [0.77, 6.65, 2.94], [7.71, 2.13, 2.03], [2.1, 3.66, 3.01], [3.62, 6.38, 10.36], [5.74, 6.48, 3.6], [0.08, 4.44, 4.27], [10.11, 11.35, 3.81], [9.92, 2.58, 10.35], [5.05, 5.8, 1.16], [9.43, 5.06, 3.06], [7.32, 3.02, 5.84], [4.77, 3.68, 6.1], [9.4, 9.64, 5.76], [10.33, 7.03, 8.28], [6.81, 8.51, 8.92], [8.4, 8.67, 2.4], [10.64, 5.62, 10.84], [4.73, 9.87, 0.42], [0.94, 4.04, 10.68], [4.51, 8.71, 4.77], [2.58, 7.62, 6.91], [10.29, 7.06, 5.43], [7.99, 0.09, 0.38], [7.19, 9.22, 4.84], [9.19, 9.07, 8.94], [8.22, 5.08, 7.93], [0.15, 10.82, 8.29], [2.54, 2.18, 10.46], [1.66, 9.09, 8.64]], "W": [[6.17, 3.57, 8.25], [1.31, 6.6, 8.94], [3.04, 1.24, 3.55], [3.54, 2.46, 8.14], [10.06, 10.22, 1.25], [9.2, 2.36, 4.18], [7.41, 6.39, 1.48], [6.5, 10.78, 9.86], [8.14, 8.94, 11.33], [0.88, 5.75, 6.23], [0.15, 8.79, 6.65], [4.92, 1.32, 10.34], [5.9, 3.46, 0.93], [10.08, 1.53, 1.51], [3.01, 4.51, 0.72], [1.65, 1.06, 6.59], [5.53, 0.43, 1.61], [6.06, 6.15, 8.83], [8.9, 2.47, 7.83], [4.12, 8.48, 8.73], [3.41, 7.21, 2.47], [1.25, 2.24, 1.13], [1.97, 8.1, 4.54], [8.8, 4.17, 0.73], [4.41, 4.28, 3.42], [5.45, 11.22, 4.44], [10.93, 8.3, 10.62], [5.92, 8.86, 2.59], [1.12, 9.02, 1.73], [5.66, 7.79, 11.12], [8.48, 6.6, 10.14], [2.82, 0.05, 0.66], [3.37, 10.07, 2.95], [6.14, 1.24, 7.35], [0.4, 1.86, 3.93], [7.97, 0.35, 5.46], [2.37, 11.33, 9.32], [7.52, 2.01, 10.18], [1.43, 6.55, 0.45], [6.01, 9.89, 6.92], [3.71, 6.12, 5.17], [3.74, 5.41, 7.8], [1.03, 10.64, 4.54], [6.41, 5.47, 5.92], [7.15, 4.2, 3.48], [2.97, 10.14, 6.36], [8.17, 6.93, 4.1], [9.31, 4.81, 5.69], [10.63, 8.76, 3.64], [8.17, 7.64, 7.0], [2.63, 8.75, 10.97], [10.62, 4.53, 8.59], [10.43, 0.52, 6.37], [0.01, 4.48, 1.72], [10.1, 7.07, 1.41], [7.81, 11.08, 2.84], [2.44, 3.53, 5.49], [11.22, 3.05, 6.36], [9.73, 11.35, 9.93], [0.48, 1.94, 8.95]]}}, "density": {"method": "The volume that VASP's r²SCAN gave after the learned potential's quench.", "known_error": "Against 31 measured amorphous metals it was 3% high on average, and its root-mean-square error in a change was 9%.", "g_per_cm3": 13.6}, "resistivity": {"method": "Calculated by the Kubo–Greenwood formula, in r²SCAN without spin, by our plane-wave PAW DFT code, at 500 eV on a shifted 3×3×3 mesh. The formula's delta function is broadened to a half-width of 0.1 eV at 1/e of its height. The conductivity is averaged over the axes. The structure is VASP's relaxed one, with no thermal motion, so the temperature enters only by the Fermi function. Spin–orbit coupling, localisation beyond the cell, and a real sample's impurities, voids and surfaces are left out.", "known_error": "It narrowly missed our bar on 93 measured amorphous metals with under 40% of Mn, Fe and Co. It was about 10% low on average, and the root-mean-square error of the logarithm was 26% (32% among films), against 53% for one constant. By a split made afterwards, the 71 that are based on transition metals give 21% against 28%, with 83% of clearly different pairs in the right order, where our bar is 85%. All ten that measure over 300 µΩ cm came out at 0.4 to 0.7 of that. Only one of the 93 held nitrogen, and none was a boride or phosphide of an early transition metal.", "cautions": ["Some of these results are doubtful; see the notes after them."], "at_300_k_microohm_cm": 193.0, "at_other_broadenings_microohm_cm": {"0.05 eV": 214.0, "0.2 eV": 173.0, "0.4 eV": 165.0}, "notes_on_the_results": {"cautions": ["In this cell, the program found no broadening at which the conductivity is level at 300 K.", "Among the checked alloys that were calculated at 100 to 200 µΩ cm, one constant did as well as this method (22%), so a small difference from another such alloy may not be real."]}}, "density_of_states": {"method": "Our sums over the same levels, in r²SCAN without spin, by our plane-wave PAW DFT code, each broadened by exp(−x²/s²) with s = 0.15 eV, and counting both spins.", "known_error": "It wasn't checked against measurements. A measured Sommerfeld coefficient is larger than the bare one, by the electrons' coupling to vibrations and spins.", "at_the_fermi_level_per_ev_and_atom": 0.51}, "run_times": ["r²SCAN ground state and Kubo–Greenwood sums in our DFT code (100 atoms): 166 s on 16 vCPUs (AMD EPYC)."]}